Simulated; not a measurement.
{"formula": "NaBa4Sb3O12", "space_group": "Im-3m", "property": "relaxed structure and ground state", "method": {"name": "PBE0", "program": "dft", "in_general": "The crystal is relaxed with density functional theory in a plane-wave PAW code, using PBE0, a hybrid functional with a quarter of exact exchange, with spin. DFT starts from a learned potential's guess (PET-MAD or PET-OMat) where that lies near the starting structure, and from the starting structure too where the guess goes far. A few collinear magnetic orders are tried wherever a moment survives, and the relaxation keeps the starting symmetry unless such an order lowers it. All this is at 0 K, for perfectly ordered crystals, without zero-point energy, spin–orbit coupling, a Hubbard U or long-range dispersion forces. Here r²SCAN relaxes each crystal first and searches its magnetic orders. PBE0 then relaxes it again on a coarser k-mesh, and its energy is corrected to the usual mesh by the change that r²SCAN shows between the two. In HSE06, where we tested it, that leaves an error of about 2 meV per atom in an insulator, and up to 20 in a metal. Where both functionals give a crystal no moments and a gap of over 0.15 eV, and r²SCAN shows that the coarser mesh displaces its structure, that is corrected in the same way."}, "values": {"volume_Å3_per_atom": 14.22, "density_g_per_cm3": 6.6, "formation_energy_eV_per_atom": -2.197, "band_gap_eV": 4.44, "magnetic_order": "none"}, "structure": {"cell": {"a": 8.285}, "sites": [["Na", "2a", 0, 0, 0], ["Ba", "8c", 0.25, 0.25, 0.25], ["Sb", "6b", 0, 0.5, 0.5], ["O", "12d", 0.25, 0, 0.5], ["O", "12e", 0.2733, 0, 0]], "relaxed_in": "PBE0", "starting_structure": "a measured one from the Crystallography Open Database", "before_relaxation": {"space_group": "Im-3m", "cell": {"a": 8.279}, "sites": [["Na", "2a", 0, 0, 0], ["Ba", "8c", 0.25, 0.25, 0.25], ["Sb", "6b", 0, 0.5, 0.5], ["O", "12d", 0.25, 0, 0.5], ["O", "12e", 0.2714, 0, 0]]}}, "measured": ["Measured at 298 K: a = 8.279 Å (Reis and Jacobson, Acta Crystallographica C, 1993; COD 2001366). The relaxed volume is 0.2% larger. In the measured cell, the relaxed fractional coordinates put every atom within 0.02 Å of its measured place."], "notes_on_the_results": {"notes": ["Relaxed NaBa₄Sb₃O₁₂: space group Im-3m, 20 atoms in the primitive cell, 14.22 Å³ per atom, 6.60 g/cm³", "Neighbours: Na has 6 O at 2.26 Å [NaO₆ octahedron]. Ba has 12 O (6 at 2.93 and 6 at 2.94 Å) [BaO₁₂ cuboctahedron]. Sb has 6 O (2 at 1.88 and 4 at 2.07 Å). O1 has 2 Sb at 2.07 Å (180° apart) and 4 Ba at 2.93 Å. O2 has 1 Sb at 1.88 Å, 1 Na at 2.26 Å and 4 Ba at 2.94 Å. The shortest Na–Ba distance is 3.59 Å and Ba–Sb 3.59 Å.", "Formation energy: −2.197 eV per atom, from bcc Na (space group Im-3m), bcc Ba (space group Im-3m), rhombohedral Sb (space group R-3m) and O₂ molecules.", "Magnetism: no moments.", "r²SCAN had relaxed the crystal to 14.30 Å³ per atom.", "Band gap (PBE0): 4.44 eV. Whether it is direct is left open, since the calculated cell is nearly 4 copies of a smaller one, whose bands it folds together. On this structure r²SCAN's gap is 2.67 eV."]}, "run_times": {"this_calculation": ["r²SCAN single point, 4 runs (20 atoms): from 5 s (3×3×3 k-mesh) to 21 s (32 k-points, spin-polarised) on 4 vCPUs, summing to 57 s.", "r²SCAN relaxation (20 atoms, 32 k-points, 4 steps): 35 s on 4 vCPUs (Intel Xeon).", "PBE0 relaxation (20 atoms, 3×3×3 k-mesh, 4 steps): 88 s on 16 vCPUs (Intel Xeon).", "r²SCAN single point with band energies, 2 runs (20 atoms, 32 k-points): 9 s (bands at 4 k-points) and 15 s (bands at 19 k-points) on 4 vCPUs (Intel Xeon).", "PBE0 single point (20 atoms, 32 k-points): 19 s on 16 vCPUs (AMD EPYC).", "Together these used 36 vCPU-minutes."]}}